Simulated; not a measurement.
{"formula": "Ca2Ru3O8", "space_group": "C2/m", "property": "magnetic ground state among collinear orders", "method": {"name": "r²SCAN", "program": "dft", "known_error": "On insulators without a U in our tests, it told rightly whether a magnet has a net moment or is an antiferromagnet in 124 of 135, missed measured ordered moments by 0.4 μB on average, and gave an order to 9 of 22 that really have none."}, "notes": ["The moments are spins alone, and a site's is that within a sphere whose radius is about 0.4 of its atom's shortest bond. That holds only a third to three quarters of a 4d or 5d ion's spin.", "A label such as Ru1 counts that element's sites, in the structure's order."], "caution": "Some of these results are doubtful; see the notes after them.", "structure": {"cell": {"a": 11.111, "b": 6.292, "c": 5.068, "beta": 110.22}, "sites": [["Ca", "4i", 0.2776, 0, 0.8402], ["Ru", "2a", 0, 0, 0], ["Ru", "4h", 0, 0.258, 0.5], ["O", "4i", 0.0982, 0, 0.4168], ["O", "4i", 0.4013, 0, 0.5588], ["O", "8j", 0.1086, 0.2183, 0.9]], "relaxed_in": "r²SCAN", "starting_structure": "a calculated one from the Open Quantum Materials Database"}, "values": {"magnetic_order": "antiferromagnetic", "kind_of_order_is_decided_in_this_method": true, "net_moment_μB_per_formula_unit": 0.0, "site_moments_μB": {"Ru1": [1.18, -1.18], "Ru2": [1.11, -1.11], "O3": [0.16, -0.16], "O1": [0.09, -0.09]}, "list_of_orders": [{"order": "spins opposed in none of the Ru1–Ru2 pairs at 2.99 Å, all of the Ru2–Ru2 pairs at 3.04 Å, all of the Ru1–Ru2 pairs at 3.06 Å, none of the Ru2–Ru2 pairs at 5.50 Å and none at 5.55 Å", "energy_meV_per_magnetic_atom": -61}, {"order": "the ground state's order (spins opposed in none of the Ru1–Ru2 pairs at 2.99 Å, all of the Ru2–Ru2 pairs at 3.04 Å, none of the Ru1–Ru2 pairs at 3.06 Å, none of the Ru2–Ru2 pairs at 5.50 Å and all at 5.55 Å)", "energy_meV_per_magnetic_atom": -61}, {"order": "spins opposed in none of the Ru1–Ru2 pairs at 2.99 Å, all of the Ru2–Ru2 pairs at 3.04 Å, none of the Ru1–Ru2 pairs at 3.06 Å, all of the Ru2–Ru2 pairs at 5.50 Å and none at 5.55 Å", "energy_meV_per_magnetic_atom": -61}, {"order": "parallel spins", "energy_meV_per_magnetic_atom": 0}, {"order": "spins opposed in all of the Ru1–Ru2 pairs at 2.99 Å, none of the Ru2–Ru2 pairs at 3.04 Å, none of the Ru1–Ru2 pairs at 3.06 Å, all of the Ru2–Ru2 pairs at 5.50 Å and none at 5.55 Å", "energy_meV_per_magnetic_atom": 17.2}]}, "ground_state": {"method": "r²SCAN", "program": "dft", "energy_above_hull_meV_per_atom": 35}, "notes_on_the_results": {"notes": ["By their coarse meshes of k-points, the list's energies can be several meV off.", "The crystal's relaxation began in space group P1 with 13 atoms in the primitive cell, and ended within 0.03 Å of the higher symmetry of space group C2/m.", "Spins are parallel out to 3.01 Å, and opposed in all of the Ru2–Ru2 pairs at 3.04 Å and in none at 3.25 Å. The spins form (110) layers 1.4 to 2.6 Å apart, three up and three down.", "This is the lowest state found from 42 collinear starts. The list's distances and energies, per Ru, are from rougher runs with fewer k-points, on one structure close to the final one. With the two compared states relaxed and with the full k-points, this state lies 54 meV per Ru below parallel spins. The order that is lowest in the list ends 8.2 meV per Ru above this one. The list leaves out further states, from −60 up. In the list, the state at 0 is a metal.", "Parallel spins gain 12.4 meV per Ru when they are relaxed from the opposed order's structure and larger moments. That shifts atoms by up to 0.20 Å, and the gain includes any tilts or other moves that come with it. The comparison of the orders is with that state.", "Without a U, the gap in r²SCAN of a compound with moments on an open d shell can be several times too narrow.", "The ground state leaves out spin–orbit coupling, which is strong on Ru, and can change or remove the moments, and with them the order and any gap."]}}